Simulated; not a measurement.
{"property": "migration barrier of a dopant or an impurity", "host": "Ni", "host_structure": "fcc", "guest": "Mo", "defect": "Mo on a site of Ni, paired with a vacancy of Ni", "definition": "The highest point of the lowest path that was found on which the guest can travel without end in at least one direction, counted from the defect's lowest form (a form is a relaxed local minimum). As for diffusion in equilibrium, the path needn't pass through that form, though a guest that starts there has to get out of it first. Only paths on which the vacancy stays within 3.5 Å of the guest's site count, so the path has any way that the vacancy needs round the guest as well as their exchange. It leaves out the energy to form the vacancy.", "method": "Plane-wave PAW DFT in our DFT code, on the host's r²SCAN lattice, with the supercell fixed and all atoms free. Forms were relaxed from many starts and joined by climbing-image elastic bands, in r²SCAN at 420 eV, in 108 sites with 2×2×2 k-points. In all it took 13 relaxations and 8 bands in r²SCAN. r²SCAN's barrier is from single points on the deciding structures, at 520 eV with 5×5×5 k-points. The moments were free, from one start in which none was reversed. There is no zero-point, thermal, spin–orbit or added dispersion term.", "known_errors": "r²SCAN missed 10 measured activation energies of solutes in Cu and Al by 0.23 eV on average (at worst 0.56 too low). No other host was checked. The search can miss a lower form or path. A second one, with other random starts and twice the effort, moved 3 of 97 barriers by over 0.1 eV. VASP, on the same structures, came within 0.02 eV of 18 r²SCAN barriers of closed-shell defects in hosts with a gap, on average, and 0.11 at worst.", "migration_barrier_eV": {"r2SCAN": 1.17}, "r2SCAN_barrier_is_for_travel": "in all three dimensions", "highest_hop_in_which_the_guest_moves": {"top_over_the_lowest_form_eV": {"r2SCAN": 1.17}, "top_over_its_own_lower_end_in_r2SCAN_as_relaxed_eV": 1.05}, "diffusion_by_thermal_vacancies": {"about": "The activation energy is the formation energy, less the binding (positive if they attract), plus the migration barrier, all in r²SCAN.", "r2SCAN_vacancy_formation_eV": 1.52, "r2SCAN_binding_of_the_lowest_pair_eV": 0.06, "r2SCAN_activation_energy_eV": 2.63}, "directions": {"about": "These are r²SCAN's as relaxed, and those by extent count from form A. Directions and planes are in the conventional cell, and stand for their equivalents, which together may span more dimensions than one path does. All but the lowest had a lighter search, and so are upper bounds.", "r2SCAN_barriers_by_extent_of_travel_eV": {"in all three dimensions": 1.07}}, "path": {"about": "Structures and energies here are r²SCAN's as relaxed, before the final single points, and energies count from form A. A letter stands for all of a form's copies by symmetry, and a hop may be taken either way. Up to five of the lowest forms are listed, with those on the path. Other atoms than those named may lie well off their sites.", "forms": {"A": {"r2SCAN_energy_eV": 0.0, "is": "Mo on a site of Ni, with a site of Ni empty 3.5 Å from its own. Nearest to the guest are 12 Ni at 2.48 to 2.50 Å."}, "B": {"r2SCAN_energy_eV": -0.03, "is": "Mo on a site of Ni, with a site of Ni empty 2.5 Å from its own. Nearest to the guest are 11 Ni at 2.44 to 2.55 Å."}}, "hops": [{"hop": 1, "between": ["B", "A"], "largest_moves": "Ni by 2.4 Å", "r2SCAN_energies_along_it_eV": [-0.03, 0.22, 0.88, 1.07, 0.84, 0.24, 0.0]}, {"hop": 2, "between": ["B", "B"], "largest_moves": "Mo by 2.2 Å", "r2SCAN_energies_along_it_eV": [-0.03, 0.19, 0.79, 1.02, 0.74, 0.18, -0.03], "is_the_highest": true, "its_moments_or_occupations_change_on_the_way": true}], "a_sequence_of_hops_that_repeats": [1, 1, 2], "at_the_highest_saddle": "Nearest to the guest are 4 Ni at 2.31 Å and 4 Ni at 2.69 Å."}, "r2SCAN_as_relaxed_by_sites_in_the_supercell_eV": {"108": 1.1}, "structures": {"about": "The cells are the host's r²SCAN ones. The atoms are those within 4.5 Å of the guest, in Å from it, as r²SCAN relaxed them. The saddle needn't lie beside the lowest form.", "space_group": "Fm-3m (225)", "conventional_cell_ang": [[3.478, 0.0, 0.0], [0.0, 3.478, 0.0], [0.0, 0.0, 3.478]], "supercell_ang": [[0.0, -10.433, 0.0], [-10.433, 0.0, 0.0], [0.0, 0.0, -10.433]], "lowest_form": ["Mo 0.00 0.00 0.00", "Ni -1.78 1.74 0.00", "Ni -1.78 -1.74 0.00", "Ni -1.78 0.00 1.74", "Ni -1.78 0.00 -1.74", "Ni 0.01 1.76 1.76", "Ni 0.01 -1.76 1.76", "Ni 0.01 1.76 -1.76", "Ni 0.01 -1.76 -1.76", "Ni 1.78 0.00 1.76", "Ni 1.78 1.76 0.00", "Ni 1.78 -1.76 0.00", "Ni 1.78 0.00 -1.76", "Ni 0.01 0.00 3.48", "Ni 0.01 3.48 0.00", "Ni 0.01 -3.48 0.00", "Ni 0.01 0.00 -3.48", "Ni 3.52 0.00 0.00", "Ni -3.47 -1.72 1.72", "Ni -3.47 1.72 1.72", "Ni -3.47 1.72 -1.72", "Ni -3.47 -1.72 -1.72", "Ni -1.73 -1.74 3.48", "Ni -1.73 3.48 1.74", "Ni -1.73 1.74 3.48", "Ni -1.73 -3.48 1.74", "Ni -1.73 3.48 -1.74", "Ni -1.73 -3.48 -1.74", "Ni -1.73 1.74 -3.48", "Ni -1.73 -1.74 -3.48", "Ni 1.76 1.74 3.48", "Ni 1.76 3.48 1.74", "Ni 1.76 -1.74 3.48", "Ni 1.76 -3.48 1.74", "Ni 1.76 3.48 -1.74", "Ni 1.76 1.74 -3.48", "Ni 1.76 -3.48 -1.74", "Ni 1.76 -1.74 -3.48", "Ni 3.50 1.74 1.74", "Ni 3.50 -1.74 1.74", "Ni 3.50 1.74 -1.74", "Ni 3.50 -1.74 -1.74"], "highest_saddle": ["Mo 0.00 0.00 0.00", "Ni 0.91 0.91 -1.91", "Ni 0.91 0.91 1.91", "Ni -0.91 -0.91 -1.91", "Ni -0.91 -0.91 1.91", "Ni 0.84 2.55 0.00", "Ni 2.55 0.84 0.00", "Ni -2.55 -0.85 0.00", "Ni -0.85 -2.55 0.00", "Ni -0.86 2.57 -1.72", "Ni -0.86 2.57 1.72", "Ni 2.57 -0.86 -1.72", "Ni 2.57 -0.86 1.72", "Ni -2.57 0.86 -1.72", "Ni -2.57 0.86 1.72", "Ni 0.86 -2.57 -1.72", "Ni 0.86 -2.57 1.72", "Ni -2.57 2.57 0.00", "Ni 2.57 -2.57 0.00", "Ni -0.89 0.89 -3.52", "Ni 0.89 -0.89 -3.52", "Ni -0.89 0.89 3.52", "Ni 0.89 -0.89 3.52", "Ni 2.61 2.61 -1.75", "Ni 2.61 2.61 1.75", "Ni -2.62 -2.62 -1.75", "Ni -2.62 -2.62 1.75", "Ni -0.87 4.33 0.00", "Ni 4.33 -0.87 0.00", "Ni -4.33 0.87 0.00", "Ni 0.87 -4.33 0.00", "Ni 0.87 2.65 -3.52", "Ni 2.65 0.87 -3.52", "Ni 0.87 2.65 3.52", "Ni 2.65 0.87 3.52", "Ni -2.66 -0.88 -3.52", "Ni -0.88 -2.66 -3.52", "Ni -2.66 -0.88 3.52", "Ni -0.88 -2.66 3.52"]}, "warnings_in_any_run_including_those_set_aside": {"cutoff_below_recommended": "The cutoff of 420 eV is below the recommended 500 eV.", "neb_electronic_states": "The barrier may be based on energies from two different electronic states."}, "run_times": ["a stretch of the search, which is many r²SCAN relaxations and elastic bands, in our DFT code, 2 runs (107 atoms): 902 to 6,187 s each on 32 vCPUs (AMD EPYC).", "r²SCAN single point, at the higher cutoff and on the finer mesh, in our DFT code, 4 runs (107 atoms): 196 to 216 s each on 16 vCPUs (AMD EPYC).", "r²SCAN single point, at the higher cutoff and on the finer mesh, in our DFT code, 8 runs (107 atoms): 940 to 2,162 s each on 32 vCPUs (AMD EPYC, Intel Xeon).", "r²SCAN relaxation and single point of a cell without the pair, in our DFT code, 3 runs (107 to 108 atoms): 285 to 460 s each on 16 vCPUs (AMD EPYC).", "r²SCAN relaxation and single point of a cell without the pair, in our DFT code, 6 runs (107 to 108 atoms): 862 to 1,675 s each on 32 vCPUs (AMD EPYC, Intel Xeon)."]}